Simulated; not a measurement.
{"formula": "Y2Ni4CuAs3", "space_group": "P-4m2", "property": "orbital make-up of the electronic states", "method": {"name": "r²SCAN, with Löwdin's projections of the states", "program": "our DFT code", "known_error": "In our tests on 61 crystals, our DFT code and VASP agreed within 0.05 eV on a centre and 1 point on a share nine times in ten, but another choice of orbitals often changes a share by 10 to 60% of itself, and typically moves a centre by 0.1 eV, or by 0.3 for an early metal's d and 0.7 for a metal's p."}, "notes": ["Our DFT code projects the states on free atoms' orbitals, made orthogonal by Löwdin's method, and our own script averages over energy, so counts and shares are approximate.", "A shell's centre is the mean energy of the middle 80% of its filled states, over all its element's atoms, and its marks are the means around their 10% and 90% points. Its count includes its share of the bonds, so a formally empty shell has one too.", "Energies are from the Fermi level, and states are counted down to −12 eV, or −17 for Y 4d, As 4s and As 4p. A shell may have gaps between its marks, so its centre is a mean and needn't be a level. Weight in a distant band can pull a mark far out, and the centre too.", "Densities of states are of both spins, and are converged to about 5%, except beside narrow peaks and in dips. Those at the Fermi level are averaged over about 0.1 eV, so beside a steep edge they take in its tail.", "The rest of the states lies in shells that aren't named, such as most elements' outer s, or in no orbital, as between the atoms. Most metals' empty p shells aren't projected on, so their neighbours' counts and shares take in part of that weight.", "The d shell of Y is wide enough to take in part of the neighbours' states, so its weight in the filled states and at the Fermi level can be too high."], "values": {"filled_shells": {"Y 4d": {"electrons_per_atom": 2.2, "centre_eV": -3.0, "lower_mark_eV": null, "upper_mark_eV": -0.4}, "Ni 3d": {"electrons_per_atom": 8.9, "centre_eV": -2.09, "lower_mark_eV": -4.0, "upper_mark_eV": -0.8}, "Cu 3d": {"electrons_per_atom": 9.7, "centre_eV": -3.15, "lower_mark_eV": -4.2, "upper_mark_eV": -1.5}, "As 4s": {"electrons_per_atom": 1.6, "centre_eV": -12.27, "lower_mark_eV": -12.9, "upper_mark_eV": -8.7}, "As 4p": {"electrons_per_atom": 3.9, "centre_eV": -4.53, "lower_mark_eV": -6.3, "upper_mark_eV": -1.4}}, "states_at_the_fermi_level_per_eV_per_atom": 0.49, "mean_states_per_eV_per_atom_in_ranges_from_the_fermi_level": {"−1.5 to 0 eV": 0.86, "−0.3 to 0 eV": 0.62, "0 to 0.3 eV": 0.44, "0 to 1.5 eV": 0.35}, "shares_at_the_fermi_level_percent": {"Ni 3d": 45, "Y 4d": 23, "As 4p": 17, "Cu 3d": 3, "As 4s": 1, "the rest": 11}, "states_at_the_fermi_level_per_eV_per_atom_of_its_element": {"Y 4d": 0.56, "Ni 3d": 0.56, "Cu 3d": 0.13, "As 4s": 0.02, "As 4p": 0.27}}, "structure": {"cell": {"a": 4.02, "c": 9.506}, "sites": [["Y", "2g", 0, 0.5, 0.249], ["Ni", "1a", 0, 0, 0], ["Ni", "1b", 0.5, 0.5, 0], ["Ni", "2g", 0, 0.5, 0.6252], ["Cu", "1c", 0.5, 0.5, 0.5], ["As", "1d", 0, 0, 0.5], ["As", "2g", 0, 0.5, 0.8657]], "relaxed_in": "r²SCAN", "starting_structure": "a calculated one from the Alexandria database"}, "ground_state": {"method": "r²SCAN", "program": "our DFT code", "energy_above_hull_meV_per_atom": 34, "magnetic_order": "none"}, "notes_on_the_results": {"notes": ["Part of Y 4d lies far down, among the s bands, which pull its lower mark down to −8.9 eV, so that isn't given as a value.", "Within 1.5 eV of the Fermi level the density of states, per eV and atom and averaged over about 0.1 eV, is highest (1.72) at the lower end of that range. Within 1.5 eV of the Fermi level it is lowest (0.18) at +1.45 eV."]}, "run_times": {"this_property": ["Our DFT code, r²SCAN single point with density of states (10 atoms, 324 k-points, 1,792-point k-mesh for the density of states): 42 s on 16 vCPUs (AMD EPYC)."]}}